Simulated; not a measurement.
{"material": "amorphous SiO₂/largely crystalline HfO₂ with an oxide layer of 75% B and 25% Sm", "family": "dipole layers between amorphous silica and largely crystalline hafnia", "design": {"dopant": "Sm", "codopant": "B", "share": 75}, "added_cations_1e14_per_cm2": {"B": 5.44, "Sm": 1.81}, "method": "Learned potentials made this structure. NEP89 quenched the two films, and PET-MAD relaxed them, and then, with every mass set to 25 u, melted the middle of the stack at 5000 K, held it at 3200 K for 4.5 ps, cooled it to 1400 K in 9 ps and then to 100 K, and relaxed it. r²SCAN in our DFT code at 500 eV (PAW, Γ point, dipole correction) then relaxed it for up to 12 steps, towards 0.12 eV/Å. Atoms tagged 0 stayed where the potentials put them, and those tagged 2 moved as one body. The undoped stacks' and crystalline oxides' values were calculated beforehand in our DFT code, with the same PAW files. A threshold shift is the vacuum step of a blank, which is the same stack with a layer of HfO₂, less this stack's. The learned potential is poor for open 4f shells, so it melted Y in place of Sm, and only the DFT relaxation tells the two apart. There Sm is trivalent, with its 4f electrons held in the core, so their levels are left out of the gap.", "check_against_measurements": "This method missed its check: for six elements, differences between mean shifts were 0.32 V off, where 0.25 was allowed and predicting no change gives 0.44. That supports a large change's direction, and not its size. The other quantities are unchecked. No measured shift was compared for B. No measured shift was compared for Sm.", "limits": "There is no silicon channel, gate metal or fixed charge, and the layer was put at the interface by hand. The potentials have no explicit long-range electrostatics. PET-MAD's energies favour large dipoles more than r²SCAN's do, so it probably exaggerates differences between layers. The slab's free faces can set its gap. The melt's height is fixed by an assumed volume for each oxide, which the added thickness mostly repeats.", "note": "This is one small glass. Its step scatters from glass to glass by 0.6 to 1.2 V, depending on the layer, so only the mean of many is a prediction. A state's shares are as our DFT code divides it among the atoms, and another division would give other shares.", "caution": "Some of these results are doubtful; see the notes after them.", "zero_of_the_shifts": "The blank only adds HfO₂ to HfO₂, which should shift nothing, yet its vacuum step lies 0.26 ± 0.05 V from that of the stack with no layer, for an unknown cause. So the zero of these shifts is unsure by about that much, and those from the blank were mostly more negative than the measured ones. This layer's mean shift is negative from the blank and positive from the stack with no layer, so the calculation doesn't show which way it moves a threshold.", "threshold_shift_of_all_cells_V": {"mean": -0.208, "standard_error": 0.078, "cells": 127, "mean_from_the_stack_with_no_layer": 0.052}, "r2SCAN": {"vacuum_step_hafnia_less_silica_eV": -1.784, "slab_gap_eV": 4.079, "highest_filled_state_shares": {"O": 0.95, "Si": 0.01, "Hf": 0.01, "B": 0.02, "Sm": 0.0}, "lowest_empty_state_shares": {"O": 0.38, "Si": 0.0, "Hf": 0.61, "B": 0.0, "Sm": 0.0}, "threshold_shift_V": 0.494, "largest_force_left_eV_per_angstrom": 0.612, "dopants": {"B": {"effective_coordination_number": 3.09, "oxygen_bond_angstrom": 1.384, "share_of_its_oxygens_on_Si": 0.29, "share_of_its_oxygens_on_Hf": 0.65}, "Sm": {"effective_coordination_number": 5.26, "oxygen_bond_angstrom": 2.359, "share_of_its_oxygens_on_Si": 0.18, "share_of_its_oxygens_on_Hf": 0.82}}, "Si_O_Si_bridges": 44, "oxygens_on_one_Si": 8, "O_O_bonds": 0}, "structure_from_the_learned_potentials": {"cell_angstrom": [10.5, 10.5, 29.0], "elements": "O Si O Si O O O Si Si Si Si O O O O O O O Si O O O O O O O O Si Si O O O Si Si Si Si O O O O O Si O Si Si O O Si O O O Si Si Si O O Si O O O O O O O O O O Si Si O O Si O O O Hf Hf O O O O Hf Hf O O Hf O O O Hf Hf O Hf O O O O O O Hf Hf Hf O Hf Hf O O O O O O O O O Hf Hf Hf O O O O Hf Hf O O O Hf O O Hf O Hf Hf O Hf O O O O Hf O O O O B O B O O Sm O B O O O O B O Sm B O O O B", "tags": "00011100100010000111001100100010110000110000111000011111110011111011111012211122112222122111112111222211121111111112222122222211112121212212222211111111111111111111", "positions_angstrom": [[5.39, 8.342, 5.9], [2.246, 3.444, 5.983], [2.34, 6.485, 7.967], [2.15, 8.663, 11.813], [9.128, 5.229, 10.757], [6.16, 9.488, 12.731], [1.194, 2.421, 5.266], [0.856, 8.887, 6.482], [7.904, 4.385, 10.127], [4.861, 2.137, 6.598], [2.404, 6.354, 6.338], [0.125, 1.775, 7.591], [10.054, 9.691, 10.134], [1.341, 10.381, 6.044], [5.27, 7.155, 8.215], [6.27, 3.005, 6.61], [5.158, 4.375, 8.458], [2.877, 3.496, 9.882], [0.498, 0.438, 10.697], [5.602, 7.002, 12.852], [3.773, 2.955, 5.691], [7.704, 4.504, 8.494], [10.048, 6.707, 14.658], [4.027, 5.151, 11.417], [3.962, 6.274, 5.97], [1.108, 8.76, 8.079], [2.291, 7.952, 10.34], [6.443, 4.4, 7.463], [5.823, 9.786, 6.513], [7.312, 9.922, 5.924], [7.764, 0.278, 10.578], [1.628, 7.661, 5.743], [5.409, 4.26, 11.524], [8.374, 1.536, 11.415], [0.986, 2.712, 8.571], [5.941, 8.342, 9.071], [6.418, 5.698, 6.47], [5.719, 9.681, 8.142], [1.63, 10.179, 11.572], [1.187, 7.888, 12.871], [4.353, 1.982, 8.149], [0.433, 1.247, 6.087], [5.031, 0.62, 6.04], [8.786, 10.09, 6.477], [1.051, 7.128, 14.313], [5.219, 8.344, 10.5], [3.615, 8.682, 12.491], [1.553, 7.498, 8.981], [9.752, 8.802, 6.214], [9.444, 0.815, 5.625], [1.853, 4.984, 5.648], [2.698, 4.202, 11.365], [0.125, 5.19, 10.197], [5.165, 8.414, 12.108], [9.976, 1.329, 11.598], [2.867, 3.195, 12.646], [4.098, 3.129, 13.726], [5.22, 2.922, 10.576], [0.121, 3.906, 9.218], [8.699, 10.322, 8.092], [7.572, 8.391, 9.411], [6.666, 5.055, 10.948], [4.452, 4.97, 18.127], [0.294, 6.601, 9.453], [1.237, 1.504, 9.707], [2.088, 3.343, 7.582], [1.278, 4.956, 11.333], [8.511, 9.738, 9.575], [4.36, 3.176, 9.227], [8.084, 2.836, 10.503], [5.464, 3.673, 13.02], [5.295, 6.881, 6.613], [6.156, 6.724, 17.298], [7.734, 0.622, 23.73], [7.406, 9.372, 21.917], [1.529, 7.818, 17.524], [5.289, 1.013, 16.149], [0.436, 7.706, 20.065], [10.174, 0.627, 23.679], [4.877, 9.378, 21.721], [6.967, 8.043, 14.577], [8.131, 2.759, 16.815], [1.043, 4.122, 22.206], [2.483, 4.12, 23.732], [4.924, 7.626, 23.679], [8.879, 5.872, 23.306], [3.398, 8.478, 18.152], [7.734, 4.122, 23.734], [2.156, 2.372, 21.918], [10.144, 2.371, 19.645], [6.304, 5.936, 19.232], [8.37, 9.291, 18.572], [5.175, 2.346, 19.493], [6.115, 0.646, 20.046], [2.484, 0.621, 23.732], [1.624, 3.87, 16.684], [8.234, 6.026, 19.291], [8.844, 0.757, 19.627], [7.406, 2.373, 21.918], [3.628, 5.871, 23.307], [3.629, 9.37, 23.306], [6.293, 4.123, 22.207], [5.928, 7.68, 20.054], [10.194, 5.952, 19.41], [10.075, 9.505, 19.634], [2.156, 9.372, 21.917], [3.404, 0.752, 16.798], [3.22, 2.611, 19.094], [7.49, 4.648, 16.671], [1.755, 6.11, 18.577], [0.838, 0.642, 20.094], [7.747, 10.341, 14.255], [8.878, 3.363, 18.609], [5.509, 9.851, 15.014], [2.555, 4.346, 18.36], [1.042, 0.622, 22.206], [8.88, 2.372, 23.307], [10.174, 4.127, 23.676], [10.128, 2.379, 21.722], [0.853, 9.643, 18.04], [7.734, 7.622, 23.731], [1.044, 7.622, 22.204], [8.879, 9.372, 23.306], [2.483, 7.62, 23.73], [10.128, 9.381, 21.72], [10.127, 5.881, 21.72], [4.97, 9.448, 19.479], [5.559, 9.944, 17.659], [3.568, 0.268, 19.779], [5.518, 4.942, 16.331], [2.156, 5.87, 21.917], [2.297, 0.657, 18.366], [6.293, 7.622, 22.206], [6.124, 4.03, 20.055], [6.293, 0.621, 22.205], [2.101, 5.822, 14.229], [7.406, 5.871, 21.92], [10.175, 7.627, 23.676], [9.988, 2.891, 16.054], [3.629, 2.371, 23.308], [4.878, 2.378, 21.723], [4.924, 4.126, 23.678], [4.924, 0.623, 23.678], [4.877, 5.88, 21.722], [3.207, 5.56, 14.931], [4.345, 1.829, 14.559], [0.614, 2.951, 16.779], [5.729, 2.683, 17.416], [3.895, 6.364, 15.791], [8.436, 6.665, 16.043], [7.755, 1.8, 12.879], [7.559, 1.178, 14.077], [0.799, 4.139, 19.92], [1.687, 7.994, 15.574], [6.504, 5.802, 14.705], [0.758, 2.061, 17.89], [6.613, 9.49, 14.091], [7.101, 1.945, 15.152], [4.787, 8.325, 16.395], [6.356, 6.933, 13.977], [7.776, 0.892, 17.499], [10.09, 6.941, 17.579], [3.871, 4.311, 14.904], [8.167, 0.15, 18.534]]}, "structure_after_r2SCAN": {"cell_angstrom": [10.5, 10.5, 29.0], "elements": "O Si O Si O O O Si Si Si Si O O O O O O O Si O O O O O O O O Si Si O O O Si Si Si Si O O O O O Si O Si Si O O Si O O O Si Si Si O O Si O O O O O O O O O O Si Si O O Si O O O Hf Hf O O O O Hf Hf O O Hf O O O Hf Hf O Hf O O O O O O Hf Hf Hf O Hf Hf O O O O O O O O O Hf Hf Hf O O O O Hf Hf O O O Hf O O Hf O Hf Hf O Hf O O O O Hf O O O O B O B O O Sm O B O O O O B O Sm B O O O B", "tags": "00011100100010000111001100100010110000110000111000011111110011111011111012211122112222122111112111222211121111111112222122222211112121212212222211111111111111111111", "positions_angstrom": [[5.39, 8.342, 5.9], [2.246, 3.444, 5.983], [2.34, 6.485, 7.967], [2.102, 8.709, 11.816], [9.117, 5.234, 10.744], [6.07, 9.655, 12.65], [1.194, 2.421, 5.266], [0.856, 8.887, 6.482], [7.891, 4.39, 10.122], [4.861, 2.137, 6.598], [2.404, 6.354, 6.338], [0.125, 1.775, 7.591], [10.032, 9.688, 10.136], [1.341, 10.381, 6.044], [5.27, 7.155, 8.215], [6.27, 3.005, 6.61], [5.158, 4.375, 8.458], [2.874, 3.502, 9.874], [0.458, 0.454, 10.685], [5.582, 7.155, 12.676], [3.773, 2.955, 5.691], [7.704, 4.504, 8.494], [9.961, 7.162, 14.831], [4.01, 5.2, 11.363], [3.962, 6.274, 5.97], [1.108, 8.76, 8.079], [2.239, 7.956, 10.367], [6.443, 4.4, 7.463], [5.823, 9.786, 6.513], [7.312, 9.922, 5.924], [7.727, 0.275, 10.539], [1.628, 7.661, 5.743], [5.374, 4.297, 11.546], [8.33, 1.548, 11.346], [0.986, 2.712, 8.571], [5.941, 8.342, 9.071], [6.418, 5.698, 6.47], [5.719, 9.681, 8.142], [1.588, 10.22, 11.576], [1.169, 7.964, 12.913], [4.353, 1.982, 8.149], [0.433, 1.247, 6.087], [5.031, 0.62, 6.04], [8.786, 10.09, 6.477], [0.99, 7.342, 14.409], [5.12, 8.478, 10.422], [3.573, 8.786, 12.477], [1.553, 7.498, 8.981], [9.752, 8.802, 6.214], [9.444, 0.815, 5.625], [1.853, 4.984, 5.648], [2.68, 4.257, 11.328], [0.107, 5.211, 10.164], [5.102, 8.567, 12.011], [9.922, 1.333, 11.58], [2.802, 3.291, 12.645], [3.993, 3.226, 13.766], [5.194, 2.942, 10.617], [0.121, 3.906, 9.218], [8.699, 10.322, 8.092], [7.559, 8.37, 9.435], [6.666, 5.036, 10.98], [4.445, 5.062, 18.4], [0.265, 6.614, 9.403], [1.222, 1.514, 9.713], [2.088, 3.343, 7.582], [1.274, 5.027, 11.288], [8.496, 9.727, 9.566], [4.364, 3.176, 9.237], [8.082, 2.83, 10.415], [5.361, 3.826, 13.092], [5.295, 6.881, 6.613], [5.902, 6.841, 17.339], [7.388, 1.02, 23.63], [7.06, 9.77, 21.816], [1.452, 8.084, 17.551], [5.285, 1.088, 16.161], [0.194, 8.104, 20.002], [9.829, 1.025, 23.579], [4.532, 9.777, 21.62], [6.781, 8.171, 14.52], [7.904, 3.06, 16.546], [0.698, 4.52, 22.105], [2.138, 4.519, 23.632], [4.579, 8.025, 23.578], [8.534, 6.271, 23.205], [3.306, 8.522, 18.165], [7.388, 4.52, 23.634], [1.811, 2.77, 21.818], [9.713, 2.712, 19.522], [6.107, 6.299, 19.282], [8.324, 9.547, 18.147], [4.927, 2.888, 19.354], [5.653, 1.096, 19.848], [2.138, 1.02, 23.631], [1.322, 4.147, 16.632], [8.047, 6.384, 19.029], [8.498, 1.0, 19.334], [7.06, 2.772, 21.818], [3.283, 6.27, 23.206], [3.284, 9.769, 23.205], [5.948, 4.522, 22.107], [5.743, 8.097, 19.992], [10.006, 6.294, 19.407], [9.873, 9.88, 19.465], [1.81, 9.77, 21.817], [3.397, 1.04, 16.935], [2.917, 2.979, 18.992], [7.292, 4.934, 16.156], [1.602, 6.408, 18.777], [0.473, 1.059, 19.989], [7.583, 10.482, 14.254], [8.451, 3.614, 18.388], [5.322, 9.978, 14.905], [2.434, 4.792, 18.171], [0.697, 1.021, 22.106], [8.534, 2.771, 23.207], [9.829, 4.526, 23.576], [9.783, 2.778, 21.621], [0.773, 9.935, 17.97], [7.389, 8.02, 23.631], [0.698, 8.021, 22.103], [8.534, 9.77, 23.206], [2.138, 8.019, 23.63], [9.782, 9.78, 21.62], [9.782, 6.279, 21.62], [4.628, 9.748, 19.342], [5.403, 9.936, 17.512], [3.052, 0.335, 19.697], [5.296, 5.041, 16.415], [1.81, 6.269, 21.817], [2.048, 1.129, 18.298], [5.948, 8.021, 22.106], [6.076, 4.377, 20.049], [5.947, 1.02, 22.105], [1.863, 5.908, 14.37], [7.061, 6.27, 21.819], [9.829, 8.026, 23.576], [9.761, 3.145, 15.854], [3.283, 2.77, 23.207], [4.533, 2.776, 21.623], [4.578, 4.525, 23.578], [4.579, 1.022, 23.578], [4.532, 6.279, 21.622], [2.756, 5.424, 15.226], [4.248, 1.923, 14.586], [0.314, 3.24, 16.682], [5.57, 3.034, 17.244], [3.151, 6.008, 16.433], [8.272, 7.126, 16.276], [7.66, 1.869, 12.769], [7.408, 1.311, 13.978], [0.36, 4.444, 19.85], [1.832, 8.211, 15.581], [5.43, 6.299, 14.82], [0.352, 2.365, 17.798], [6.455, 9.646, 14.024], [6.915, 2.138, 14.969], [4.476, 8.331, 16.202], [5.982, 7.172, 13.952], [7.385, 1.117, 17.216], [10.08, 7.204, 17.569], [3.638, 4.356, 14.969], [7.944, 0.372, 18.182]]}, "notes_on_the_results": {"known_limit": "Where our DFT code holds a lanthanide's 4f shell in the core, it uses pslibrary's PAW files with an added f projector. That projector was set by agreement with VASP, so a repeat in VASP isn't wholly independent. "}, "run_times": ["melt and quench of 2 cells with the learned potential PET-MAD, 64 runs (164 atoms): 2,184 to 7,458 s each on 4 vCPUs (AMD EPYC, Intel Xeon).", "r²SCAN relaxation in our DFT code, 128 runs (164 atoms): 127 to 865 s each on 16 vCPUs (AMD EPYC, Intel Xeon).", "HSE06 single point in our DFT code, 4 runs (164 atoms): 640 to 742 s each on 16 vCPUs (AMD EPYC, Intel Xeon)."]}